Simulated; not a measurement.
{"formula": "Ti2Ge", "space_group": "P-62m", "property": "Bader charges", "method": {"name": "r²SCAN, with Bader's analysis of the density", "program": "our DFT code", "known_error": "In our tests on over 100 crystals, our DFT code's and VASP's mean charges of an element differed by 0.01 e in the median, and by about 0.3 e at most, in perchlorates, where our DFT code's match a calculation with all the electrons."}, "notes": ["Sites are numbered by element in the order of the structure's list, and are given only where an element's atoms differ by 0.05 e or more.", "A Bader charge is not an oxidation state: in a salt it's usually smaller, and in an alloy it also counts how the atoms share the space.", "Our own script averages the atoms' charges, and gives any maximum of the density on a bond between two like atoms of a non-metal or metalloid to those atoms.", "Electrons between the atoms, as in an electride, count as an atom's unless the density has a maximum there."], "values": {"mean_charges_e": {"Ti": 1.02, "Ge": -2.05}, "charges_of_unlike_sites_e": {"Ti1": 1.06, "Ti2": 0.99, "Ge1": -2.22, "Ge2": -1.96}, "mean_basin_volumes_Å3": {"Ti": 12.4, "Ge": 24.0}}, "structure": {"cell": {"a": 6.928, "c": 3.517}, "sites": [["Ti", "3f", 0.4032, 0, 0], ["Ti", "3g", 0.7411, 0, 0.5], ["Ge", "1a", 0, 0, 0], ["Ge", "2d", "1/3", "2/3", 0.5]], "relaxed_in": "r²SCAN", "starting_structure": "a calculated one from the Alexandria database"}, "ground_state": {"method": "r²SCAN", "program": "our DFT code", "energy_above_hull_meV_per_atom": 0, "magnetic_order": "none"}, "run_times": {"this_property": ["Our DFT code, r²SCAN single point with Bader charges (9 atoms, 686 k-points): 19 s on 4 vCPUs (AMD EPYC)."]}}